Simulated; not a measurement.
{"formula": "LiTlMnBr6", "space_group": "P312", "property": "altermagnetism and spin splitting", "method": {"name": "r²SCAN+U+rVV10 (U = 1.7 eV on Mn)", "program": "dft", "known_error": "Its classing of a given order agreed with a second analysis for all 137 antiferromagnets in our tests, so it is as sure as the calculated order and structure."}, "notes": ["These values belong to the calculated collinear order, which may well not be the real one, and another order would have others.", "The values leave out spin–orbit coupling.", "The remaining notes are on the crystal's structure and ground state.", "In our tests on five chlorides and bromides, the gap in r²SCAN with a U was up to 1.5 eV too narrow.", "r²SCAN+U+rVV10 can choose the wrong magnetic order, or give one to a crystal that really has none."], "values": {"is_altermagnet": false, "largest_spin_moment_within_a_sphere_μB": 4.51}, "structure": {"cell": {"a": 6.722, "c": 6.132}, "sites": [["Li", "1a", 0, 0, 0], ["Tl", "1d", "1/3", "2/3", 0.5], ["Mn", "1e", "2/3", "1/3", 0], ["Br", "6l", 0.3337, 0.0127, 0.7517]], "relaxed_in": "r²SCAN+U+rVV10 (U = 1.7 eV on Mn)", "starting_structure": "a calculated one from the Alexandria database"}, "ground_state": {"method": "r²SCAN+U+rVV10", "program": "dft", "energy_above_hull_meV_per_atom": 51, "magnetic_order": "antiferromagnetic"}, "notes_on_the_results": {"notes": ["In the calculated order, spins are opposed in all of the Mn–Mn pairs at 6.13 Å and in 2/3 at 6.72 Å. The real crystal's pattern can be another.", "It isn't an altermagnet, since a translation takes one spin's atoms to the other's, which makes the two spins' bands the same at every k-point. None of the orders that were searched is one."]}}